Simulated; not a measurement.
{"formula": "SiC", "space_group": "F-43m", "property": "a dopant's or impurity's charge states, levels and formation energy", "of": {"defect": "Sb on C's site"}, "series": ["Guests on C's site in SiC (F-43m)", "Sb on C's site in different crystals"], "results": {"r²SCAN": {"method": {"name": "r²SCAN supercell at one k-point, searched from several starting structures in PBEsol, corrected for its size, and set against HSE06's band edges, with the energies of the states that are stable or nearly so from a larger supercell of 144 atoms", "program": "VASP 6.6.1 for the supercells and the alignment of the band edges, and our DFT code for the host's permittivities, gap in HSE06 and competing phases, with our own scripts for the search, the relaxations and the size correction", "known_error": "As it's run here, 16 levels of single donors were 0.12 eV from measured ones on average, or 39% of their mean depth. It gave no value for 4 more, which may be the harder ones. The tests of the method as it's run here weren't blind: the calculation, and our rules for which values count, were refined after results on those cases had been seen, though nothing was fitted to them. With earlier builds and no larger supercell, a blind test missed our pass mark on 20 donors, whose depths were 0.15 eV from measured ones on average (75% of the mean depth). Formation energies were checked only for 8 interstitial 3d metals in Si, and were 0.43 eV (16%) from measured ones on average, and mostly too low.", "formation_energies": "They are VASP's, all lowered by 0.12 eV, which is our DFT code's difference from it on single points at a charge of +1, each with its own elements. That is because VASP's PAW files here are lighter."}, "values": {"host_band_gap_in_HSE06_eV": 2.23, "stable_charges": [1, 0], "further_charges_may_be_stable": true, "transition_levels": [{"charges": "+1/0", "rests_on": "a hydrogen-like model with r²SCAN's band mass", "above_valence_band_eV": 2.19, "below_conduction_band_eV": 0.04, "kind": "shallow donor"}], "formation_energy_with_fermi_level_at_valence_band_top_eV": {"+1": 4.81, "0": 7.0}, "formation_energy_with_fermi_level_in_mid_gap_eV": 5.92, "growth_for_these_energies": {"favours_the_defect": "most", "chemical_potentials_from_elements_at_0_K_eV": {"Sb": 0.0, "C": -0.59}, "in_equilibrium_with": ["elemental Sb", "elemental Si"]}}, "bader_charges": {"method": "Bader's partition of r²SCAN's density in our DFT code, on VASP's structures and spins, in units of e. They are usually much smaller than formal charges.", "by_the_cell's_charge": {"+1": {"guest": -1.68, "atom_that_it_replaces": -2.89, "nearest_neighbours": [{"element": "Si", "count": 4, "mean_charge": 2.73, "in_the_perfect_crystal": 2.89}]}}}, "second_code": {"method": "Our DFT code repeated the stable states in r²SCAN as single points on VASP's structures and spins, with its own PAW files and its own energies of the elements. It then searched each for a lower electronic state, with the spin free and the atoms held. The structures, the band edges, any change in a larger supercell and any hydrogen-like estimate are taken from the first calculation, so those aren't checked.", "formation_energy_from_the_elements_in_mid_gap": {"VASP_eV": 6.64, "dft_eV": 6.51, "difference_as_percent": -1.9}, "search_by_charge": {"+1": "It found no state more than 0.05 eV lower."}}}, "HSE06": {"method": {"name": "HSE06 supercell at one k-point, with the atoms relaxed from where r²SCAN left them after a search in PBEsol, and corrected for its size, with r²SCAN's changes of energy in a larger supercell of 144 atoms", "program": "Our DFT code, after the semilocal runs in VASP 6.6.1, with our own scripts for the search, the relaxations and the size correction", "known_error": "As it's run here, 19 levels of single donors were 0.10 eV from measured ones on average, or 32% of their mean depth. It gave no value for 1 more, which may be the harder ones. The tests of the method as it's run here weren't blind: the calculation, and our rules for which values count, were refined after results on those cases had been seen, though nothing was fitted to them. With an earlier build of VASP, no larger supercell and the atoms held, a blind test missed our pass mark on 20 donors, whose depths were 0.13 eV from measured ones on average (59% of the mean depth)."}, "values": {"host_band_gap_eV": 2.23, "stable_charges": [1, 0], "further_charges_may_be_stable": true, "transition_levels": [{"charges": "+1/0", "rests_on": "a hydrogen-like model with r²SCAN's band mass", "above_valence_band_eV": 2.19, "below_conduction_band_eV": 0.04, "kind": "shallow donor"}]}}, "DD-RSH-CAM": {"method": {"name": "DD-RSH-CAM supercell at one k-point, with the atoms relaxed from where r²SCAN left them after a search in PBEsol, and corrected for its size, with r²SCAN's changes of energy in a larger supercell of 144 atoms", "program": "Our DFT code, after the semilocal runs in VASP 6.6.1, with our own scripts for the search, the relaxations and the size correction", "known_error": "As it's run here, 20 levels of single donors were 0.15 eV from measured ones on average, or 50% of their mean depth, and mostly too deep. The tests of the method as it's run here weren't blind: the calculation, and our rules for which values count, were refined after results on those cases had been seen, though nothing was fitted to them. With an earlier build of VASP, no larger supercell and the atoms held, a blind test missed our pass mark on 17 donors, whose depths were 0.19 eV from measured ones on average (79% of the mean depth)."}, "values": {"stable_charges": null, "transition_levels": null}}}, "agreement": "The functionals r²SCAN and HSE06 agree that this defect can turn positive (a donor level), and that it is stable at a charge of +1 and 0. A level counts here however deep it is, and needn't dope the crystal. Further charges may be stable in each. The defect has no settled list of charges in DD-RSH-CAM. The one level that can be compared is (+1/0): r²SCAN and HSE06 make it shallow by the same hydrogen-like model, and differ by under 1% of the gap. Levels that aren't settled in DD-RSH-CAM are left out of this comparison, and may differ more. These results aren't independent: the hybrids start from r²SCAN's structures and spins, or from each other's, and try no other charge, and r²SCAN takes HSE06's band edges.", "formation_energy_from_the_elements_in_mid_gap": {"about": "The guest comes from its element at 0 K, and any atom that it replaces returns to its own, so no compound limits their chemical potentials. The Fermi level is in the middle of HSE06's gap, and each method has its own lowest charge there. The elements have r²SCAN's structures and magnetic orders in each method, but for weak moments and moves worth under 0.05 eV, and any change that r²SCAN found in a larger supercell is added in each. Unless it's noted otherwise, the r²SCAN and rev-vdW-DF2 values are VASP's, shifted by our DFT code's difference from it on single points in r²SCAN. The HSE06 value comes from the same code and supercells as its levels, with no dispersion forces. The rev-vdW-DF2 value comes from single points in VASP on r²SCAN's structures and spins, at each charge within 0.5 eV of the lowest in r²SCAN. HSE06's and rev-vdW-DF2's formation energies haven't been checked against measurements.", "r²SCAN": {"program": "VASP, shifted towards our DFT code", "charge": 1, "energy_eV": 6.51}, "HSE06": {"program": "our DFT code", "charge": 1, "energy_eV": 6.25, "by_charge_with_fermi_level_at_valence_band_top_eV": {"+1": 5.14}}, "rev-vdW-DF2": {"program": "VASP, shifted towards our DFT code", "charge": 1, "energy_eV": 6.45}, "agreement": {"on_the_sign": "they agree", "spread_eV": 0.26, "spread_as_percent_of_the_mean_size": 4}}, "explaining_quantities": {"about": "These are for the first supercell, and the charges that came out stable, except those whose energy is only an estimate. Each functional relaxes from the last one's structure, and stops once it's predicted to gain under 8 meV more (16 in r²SCAN, after its first step), so distances may be a few hundredths of an Å off its own minimum, or still the last one's. One k-point can split bonds that should be equal, by as much as 6% for a soft centre in a narrow gap, and so a splitting of that size doesn't show a real distortion. A guest's move off its site may be false too. Orbitals are Kohn–Sham ones at the supercell's one k-point, which misses the band edges, and count from that functional's own valence-band top with no correction for the cell's charge, so they aren't transition levels. The nearest atoms needn't all be bonded.", "host_band_edges_on_r²SCAN's_structure_with_the_mean_potentials_aligned": {"r²SCAN": {"valence_band_top_eV": 0.0, "conduction_band_bottom_eV": 1.72}, "HSE06": {"valence_band_top_eV": -0.49, "conduction_band_bottom_eV": 1.74}}, "host_static_permittivity_in_r²SCAN_principal_values": [9.9, 9.9, 9.9], "r²SCAN": {"moments_and_shares": "within VASP's atomic spheres", "nearest_atoms_of_the_replaced_atom_Å": {"Si": [1.89, 1.89, 1.89, 1.89]}, "by_charge": {"+1": {"nearest_atoms_Å": {"Si": [2.3, 2.31, 2.31, 2.31]}, "guest_off_its_site_Å": 0.0, "largest_move_of_a_host_atom_Å": 0.42, "the_cell's_moment_μB": 0, "highest_filled_orbital": {"eV": 0.08, "percent_on_the_guest": 16}, "lowest_empty_orbital": {"eV": 2.14, "percent_on_the_guest": 7}}}}, "HSE06": {"moments_and_shares": "Hirshfeld's and Voronoi's, in our DFT code", "nearest_atoms_of_the_replaced_atom_Å": {"Si": [1.89, 1.89, 1.89, 1.89]}, "by_charge": {"+1": {"no_atom_moved_in_this_functional": true, "nearest_atoms_Å": {"Si": [2.3, 2.31, 2.31, 2.31]}, "guest_off_its_site_Å": 0.0, "largest_move_of_a_host_atom_Å": 0.42, "the_cell's_moment_μB": 0, "highest_filled_orbital": {"eV": 0.09, "percent_on_the_guest": 12}, "lowest_empty_orbital": {"eV": 2.68, "percent_on_the_guest": 2}}}}, "DD-RSH-CAM": {"moments_and_shares": "Hirshfeld's and Voronoi's, in our DFT code", "nearest_atoms_of_the_replaced_atom_Å": {"Si": [1.89, 1.89, 1.89, 1.89]}, "by_charge": {"+2": {"is_settled": false, "nearest_atoms_Å": {"Si": [2.31, 2.32, 2.33, 2.38]}, "guest_off_its_site_Å": 0.03, "largest_move_of_a_host_atom_Å": 0.46, "the_cell's_moment_μB": 1, "moment_on_the_guest_μB": 0.21, "highest_filled_orbital": {"eV": 0.02, "percent_on_the_guest": 11}, "lowest_empty_orbital": {"eV": 1.07, "percent_on_the_guest": 19}}, "+1": {"is_settled": false, "no_atom_moved_in_this_functional": true, "nearest_atoms_Å": {"Si": [2.3, 2.31, 2.31, 2.31]}, "guest_off_its_site_Å": 0.0, "largest_move_of_a_host_atom_Å": 0.42, "the_cell's_moment_μB": 0, "highest_filled_orbital": {"eV": 0.09, "percent_on_the_guest": 13}, "lowest_empty_orbital": {"eV": 2.91, "percent_on_the_guest": 2}}, "0": {"is_settled": false, "nearest_atoms_Å": {"Si": [2.32, 2.32, 2.32, 2.32]}, "guest_off_its_site_Å": 0.01, "largest_move_of_a_host_atom_Å": 0.44, "the_cell's_moment_μB": 1, "moment_on_the_guest_μB": 0.02, "highest_filled_orbital": {"eV": 2.17, "percent_on_the_guest": 2}, "lowest_empty_orbital": {"eV": 2.97, "percent_on_the_guest": 2}}}}}, "structure": {"host": {"relaxed_in": "r²SCAN", "relaxed_by": "our DFT code", "cell": {"a": 4.357}, "sites": [["Si", "4a", 0, 0, 0], ["C", "4c", 0.25, 0.25, 0.25]], "starting_structure": "a measured one from the Crystallography Open Database"}, "defect_in_r²SCAN": {"supercell_vectors_Å": [[0.0, -4.357, 8.713], [8.713, 0.0, 4.357], [-4.357, 8.713, 0.0]], "the_16_nearest_atoms_from_the_guest_by_charge_Å": {"+1": [["Si", -1.34, -1.32, -1.33], ["Si", -1.33, 1.34, 1.33], ["Si", 1.33, 1.33, -1.33], ["Si", 1.33, -1.33, 1.33], ["C", 2.24, 0.0, -2.25], ["C", -2.25, -2.24, 0.0], ["C", -2.24, 0.01, 2.25], ["C", -0.01, -2.25, -2.24], ["C", 0.0, 2.25, 2.24], ["C", 2.25, 2.24, -0.01], ["C", 2.24, -2.25, 0.0], ["C", 0.0, -2.24, 2.25], ["C", 2.25, 0.0, 2.24], ["C", -2.25, 2.26, 0.0], ["C", 0.0, 2.25, -2.26], ["C", -2.26, 0.0, -2.25]]}}}, "notes": {"on all the methods": ["Charges from +3 to −1 were calculated, in a supercell of 72 atoms whose images lie 9.7 Å apart. There, at one mean-value k-point, away from Γ, VASP relaxed 24 defect structures with PBEsol, and then, with r²SCAN, the best at each charge that the defect held. A relaxation stops, often at its first step in the second functional, once it is predicted to gain under 4 meV more in the first or 8 meV in the second (16 after its first step), and that gain is counted. One that runs out of steps may have up to 50 meV left. The size correction (after Kumagai and Oba) uses a static permittivity of 9.9. Of the structures in PBEsol, 8 began from random distortions, at charges of +2 and +1. Where PBEsol left other forms near the best there, the lowest few were relaxed in r²SCAN too. That stage found no clearly lower state that is counted.", "Every value leaves out spin–orbit coupling, which in r²SCAN hardly changes the host's gap.", "The host was relaxed with its symmetry kept. On a coarser k-mesh that both codes took, VASP's gap with the supercell's PAW files differs from our DFT code's in HSE06 by +0.004 eV (+0.2%), and in DD-RSH-CAM by +0.025 eV (+1.0%).", "DD-RSH-CAM's share of exact exchange comes from the electronic permittivity in r²SCAN, and wasn't made self-consistent. Fitted to the screening in the random-phase approximation on r²SCAN's bands, its inverse range is 1.45 Å⁻¹.", "The search can still miss a lower structure. In 91 settled defects of a random sample, twelve further random starting structures at each charge that they held lowered the least energy at some Fermi level by over 0.1 eV in 11, in r²SCAN's first supercell. The median of those falls was 0.4 eV (17% of the gap), and the largest 1.9 eV. Counting unstable charges too, 27 of 424 states fell by over 0.1 eV. This record's values include no such further random structures.", "To scale any error here, 0.1 eV is 4.5% of this crystal's gap in HSE06. The tests and other runs of ours that the methods' notes cite mostly used earlier builds of the programs."], "on r²SCAN": ["Aligned by the mean electrostatic potential, HSE06's valence-band top lies 0.49 eV below r²SCAN's, and its conduction-band bottom 0.01 eV above r²SCAN's, whose gap is 1.72 eV with the supercell's settings. Unless it is said below, a deep level stays put while those edges move, so its depth changes by that edge's shift.", "With r²SCAN, VASP also relaxed the states that are stable or nearly so in a larger supercell, of 144 atoms whose images lie 12.7 Å apart, and corrected them likewise. That changed their energies by −0.13 eV at +1. The results include those changes, while the structures are the first cell's. Any other charge takes the change of the nearest one that was repeated. Counting from the valence-band top, the first cell alone gave (+1/0) shallow, about 0.041 eV from the conduction-band bottom by a hydrogen-like model. A still larger cell might move the formation energy by up to as much again, either way.", "The level (+1/0) is shallow: no deeper state of its electron was found by a search that began in PBEsol, and a hydrogen-like model with a calculated band mass of 0.29 free-electron masses binds it by roughly 0.041 eV.", "At a charge of +1, it has 4 Si at 2.31 Å, where C had 4 Si at 1.89 Å.", "At a charge of −1 the extra electrons spread widely from each of the search's usual starting structures that settled in PBEsol, whose conduction band lies too low. So three distorted starting structures were relaxed again at a k-point where that band lies 0.87 eV higher. None gave a settled structure with those electrons localised in the gap. A DX centre isn't ruled out.", "These numbers aren't settled, and are only for information. With the Fermi level at the valence-band top, the formation energy came out at 5.46 eV at a charge of +3 and 5.13 eV at +2.", "The supercell's shape and volume were held, and the strain around this Sb reaches its images, so the formation energies may be too high or too low.", "The chemical potentials rest on energies at 0 K in r²SCAN, by our DFT code, of the elements, the host and any competing phases, each relaxed within its symmetry and searched for lower magnetic states in small cells. Those phases were picked from lists of known and predicted crystals by earlier calculations and learned potentials' estimates, so one may have been missed. Unmeasured cells that seem to be only the host with a little of the guest weren't counted.", "Only the nearest neighbours are listed, so longer bonds may be left out."], "on HSE06": ["Our DFT code then relaxed the perfect cell and four of the defect's structures in HSE06, on the same lattice. The perfect cell's atoms hardly moved. The valence-band top is the perfect cell's highest level, moved by HSE06's step from its k-point to the true top, and the gap of 2.2 eV is HSE06's by our DFT code.", "At each structure's end our DFT code searched for a lower electronic state, with the net spin free. The atoms were held in that search, so it can miss a state that is lower only once they have moved. For the states that count it found none more than 0.03 eV lower.", "With r²SCAN, VASP also relaxed the states that are stable or nearly so in a larger supercell, of 144 atoms whose images lie 12.7 Å apart, and corrected them likewise. That changed their energies by −0.13 eV at +1. HSE06 wasn't run in that cell, and its energies at those charges are given the same changes. Any other charge takes the change of the nearest one that was repeated.", "As the Fermi level rises through the gap, the defect's charge goes from +1 to 0. (+1/0) is shallow: no deeper state of its electron was found, and a hydrogen-like model with a calculated band mass of 0.29 free-electron masses binds it by roughly 0.041 eV. No negative state was found to be stable in the gap.", "Counting from the valence-band top, the study from r²SCAN's energies, in the same gap, has (+1/0) shallow, about 0.041 eV from the conduction-band bottom by a hydrogen-like model.", "At a charge of +1, it has 4 Si at 2.31 Å, where C had 4 Si at 1.89 Å.", "In HSE06 some of the charge is in a band at a charge of 0, so that state is left out.", "The defect's own relaxation in HSE06 gained 0.01 eV at +3, 0.01 eV at +2 and 0.00 eV at +1.", "At a charge of −1 the extra electrons spread widely from each of the search's usual starting structures that settled in PBEsol, whose conduction band lies too low. So three distorted starting structures were relaxed again at a k-point where that band lies 0.87 eV higher. None gave a settled structure with those electrons localised in the gap. A DX centre isn't ruled out.", "These further numbers aren't settled. A state at a charge of 0 isn't counted, since some of the charge is in a band. If it is counted, then by HSE06's own states, at +3, +2, +1 and 0, (+1/0) lies 0.08 eV inside the conduction band. The energy of so spread an electron depends on the cell. At its one k-point, the perfect crystal's lowest empty level lies 0.73 eV above the conduction-band bottom, and the electron gains up to 0.18 eV by exchange with itself.", "A shallow level's depth isn't the hybrid's own, since the model takes the mass and permittivity that the study in r²SCAN used.", "Only the nearest neighbours are listed, so longer bonds may be left out."], "on DD-RSH-CAM": ["Our DFT code then relaxed the perfect cell and four of the defect's structures in DD-RSH-CAM, on the same lattice. The perfect cell's atoms hardly moved. The valence-band top is the perfect cell's highest level, moved by DD-RSH-CAM's step from its k-point to the true top, and the gap of 2.4 eV is DD-RSH-CAM's by our DFT code. DD-RSH-CAM's share of exact exchange falls from 100% at short range to 15% at long range, which is the inverse of the crystal's electronic permittivity, and is half way between at 0.3 Å.", "At each structure's end our DFT code searched for a lower electronic state, with the net spin free. The atoms were held in that search, so it can miss a state that is lower only once they have moved. For the states that count it found none more than 0.03 eV lower.", "With r²SCAN, VASP also relaxed the states that are stable or nearly so in a larger supercell, of 144 atoms whose images lie 12.7 Å apart, and corrected them likewise. That changed their energies by −0.13 eV at +1. DD-RSH-CAM wasn't run in that cell, and its energies at those charges are given the same changes. Any other charge takes the change of the nearest one that was repeated.", "Its levels in DD-RSH-CAM aren't settled, since at a charge of 0 a carrier has a wide orbital, which in so small a cell gains up to 0.3 eV too much by exchange with itself.", "Counting from the valence-band top, the study from r²SCAN's energies, in HSE06's gap of 2.2 eV, has (+1/0) shallow, about 0.041 eV from the conduction-band bottom by a hydrogen-like model.", "These further numbers aren't settled. By DD-RSH-CAM's own states, at +3, +2, +1 and 0, (+2/+1) lies 0.06 eV above the valence-band top, and (+1/0) lies 0.06 eV below the conduction-band bottom. The energy of so spread an electron depends on the cell. At its one k-point, the perfect crystal's lowest empty level lies 0.74 eV above the conduction-band bottom, and the electron gains up to 0.31 eV by exchange with itself."]}, "run_times": ["HSE06 single point, with a search for lower states, in our DFT code (72 atoms): 85 s on 8 vCPUs (AMD EPYC).", "HSE06 relaxation, with a search for lower states, in our DFT code (72 atoms): 34 s on 8 vCPUs (AMD EPYC).", "HSE06 band edges of the host in our DFT code (2 atoms): 5 s on 16 vCPUs (AMD EPYC).", "HSE06 relaxation, with a search for lower states, in our DFT code, 4 runs (72 atoms): 14 to 28 s each on one H200.", "DD-RSH-CAM single point, with a search for lower states, in our DFT code (72 atoms): 107 s on 8 vCPUs (AMD EPYC).", "DD-RSH-CAM relaxation, with a search for lower states, in our DFT code (72 atoms): 48 s on 8 vCPUs (AMD EPYC).", "DD-RSH-CAM band edges of the host in our DFT code (2 atoms): 7 s on 16 vCPUs (AMD EPYC).", "DD-RSH-CAM relaxation, with a search for lower states, in our DFT code, 4 runs (72 atoms): 23 to 54 s each on one H200.", "HSE06 single point of a reference in our DFT code, 2 runs (2 to 4 atoms): 16 to 23 s each on 8 vCPUs (AMD EPYC).", "r²SCAN single point, with a search for lower states, in our DFT code, 2 runs (72 atoms): 33 to 36 s each on 8 vCPUs (AMD EPYC).", "r²SCAN single point of a reference in our DFT code, 2 runs (2 to 4 atoms): 4 to 5 s each on 8 vCPUs (AMD EPYC)."]}